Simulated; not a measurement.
{"formula": "Zr2PdCu", "space_group": "Amm2", "property": "plasma frequency and Fermi velocity", "method": {"name": "r²SCAN", "program": "The DFT code and BoltzTraP2 26.3.1", "known_error": "In our tests on 28 metals, its plasma frequencies missed the measured ones by 13% in the median and were mostly too high, most of all in the magnets Fe and FeSn, at 1.7 and 2.6 times the measured."}, "notes": ["BoltzTraP2 interpolated the bands from 630 irreducible k-points. The sums over the Fermi surface are at 300 K, without spin–orbit coupling. The plasma frequency is Drude's, unscreened. All electrons are taken to have one mean free path λ, which isn't calculated. Correlations that make electrons heavier are left out.", "These are the figures of the magnetic order that is given, and can change much with that order."], "caution": "The crystal's structure or ground state is in some doubt; see the notes after the results.", "values": {"plasma_frequency_eV": 2.76, "rms_fermi_velocity_1e5_m_per_s": 2.79, "resistivity_times_mean_free_path_1e-16_ohm_m2": 19.8, "lowest_plasma_frequency_eV": 2.36, "highest_plasma_frequency_eV": 3.3, "resistivity_times_mean_free_path_along_best_axis_1e-16_ohm_m2": 15.0, "resistivity_times_mean_free_path_along_worst_axis_1e-16_ohm_m2": 24.5}, "structure": {"cell": {"a": 4.249, "b": 3.342, "c": 10.328}, "sites": [["Zr", "2a", 0, 0, 0], ["Zr", "2b", 0.5, 0, 0.2889], ["Pd", "2a", 0, 0, 0.7217], ["Cu", "2b", 0.5, 0, 0.5615]], "relaxed_in": "r²SCAN", "starting_structure": "a calculated one from the Alexandria database"}, "ground_state": {"method": "r²SCAN", "program": "dft", "energy_above_hull_meV_per_atom": 34, "magnetic_order": "antiferromagnetic", "kind_of_order_is_decided_in_this_method": false}, "notes_on_the_results": {"notes": ["The plasma frequency is 3.30 eV along b, 2.54 along c and 2.36 along a, with a root mean square of 2.76. On their own k-mesh, these sums have 0.69 states per eV and atom at the Fermi level.", "The resistivity times λ is 15.0 × 10⁻¹⁶ Ω m² along b, 22.6 along c and 24.5 along a, with a harmonic mean of 19.8.", "The remaining notes are on the crystal's structure and ground state.", "The magnetic order is undecided, since the lowest states are too close to rank with confidence. DFT often gives a metal weak moments that the real one lacks, so this one's may not be real."]}, "run_times": {"this_property": ["r²SCAN single point with band energies, 6 runs (8 atoms, 1,500 k-points, spin-polarised): from 35 s to 67 s (both of those: bands at 320 k-points) on 16 vCPUs, summing to 5.5 min.", "BoltzTraP2, band interpolation and Boltzmann transport, 3 runs (8 atoms, 16 bands): from 7 s (100 irreducible k-points) to 9 s (255 irreducible k-points) on 4 vCPUs (Intel Xeon), summing to 23 s.", "Together these used 89 vCPU-minutes."]}}